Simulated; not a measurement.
{"material": "amorphous Si₁₀Te₅₀S₄₀", "nominal_atomic_percent": {"S": 40.0, "Si": 10.0, "Te": 50.0}, "how_its_cells_were_made": "A learned potential (a NEP) cooled 6 melts of about 100 atoms (starting temperature 1200 K) at 0.7 K/ps, under 0.3 GPa, and another, PET-MAD, annealed them. VASP, in r²SCAN+rVV10 without spin, then relaxed each glass's atoms and volume at 0 K. The melts were cooled under a load, which was chosen to bring six trial glasses near their measured densities. So fast a quench leaves more disorder than a real glass has, and the composition may really crystallise or unmix.", "cell": "Number 6 of 6. One cell's values scatter about the glass's.", "atoms_in_the_cell": {"S": 40, "Si": 10, "Te": 50}, "structure": {"method": "A learned potential's quench, last relaxed in r²SCAN+rVV10 by our DFT code.", "cubic_cell_side_angstrom": 14.741, "positions_angstrom": {"S": [[13.83, 11.02, 9.39], [3.7, 11.82, 1.29], [3.45, 7.43, 5.94], [2.65, 10.48, 7.62], [6.34, 6.2, 12.16], [6.49, 12.73, 14.67], [14.23, 13.23, 12.2], [0.17, 8.5, 5.96], [10.49, 0.47, 8.36], [2.88, 2.46, 12.51], [7.27, 14.04, 5.97], [5.47, 14.5, 2.87], [2.11, 5.49, 0.39], [2.11, 8.38, 13.01], [2.48, 10.44, 4.29], [14.65, 3.12, 1.53], [13.8, 6.34, 8.69], [3.34, 2.33, 1.68], [4.31, 12.72, 5.75], [4.73, 0.76, 7.93], [3.46, 14.41, 14.06], [6.68, 11.56, 3.36], [2.24, 4.53, 3.81], [5.82, 0.49, 11.43], [5.75, 12.61, 9.01], [7.19, 6.55, 14.02], [0.43, 14.23, 6.63], [12.08, 11.28, 14.71], [0.76, 2.94, 7.3], [10.24, 12.23, 5.63], [4.16, 11.31, 12.41], [8.64, 0.37, 13.94], [2.47, 1.09, 4.87], [11.58, 10.72, 5.25], [10.07, 0.39, 4.39], [10.37, 6.19, 12.32], [5.4, 2.67, 4.39], [2.88, 14.24, 10.57], [5.84, 2.98, 13.88], [13.66, 1.98, 4.53]], "Si": [[3.34, 2.72, 3.79], [0.56, 1.47, 5.74], [5.96, 13.23, 4.5], [3.8, 0.58, 12.17], [2.21, 9.19, 6.0], [4.83, 14.38, 9.74], [5.61, 12.63, 1.86], [5.53, 13.68, 7.17], [4.42, 12.5, 14.13], [1.91, 3.89, 1.75]], "Te": [[7.7, 7.42, 7.9], [0.55, 9.99, 13.86], [5.76, 4.18, 8.18], [0.25, 8.56, 1.65], [9.06, 2.56, 4.22], [11.77, 11.17, 2.59], [9.72, 4.24, 9.41], [8.3, 8.99, 14.13], [7.78, 9.77, 6.57], [10.4, 1.02, 12.34], [13.86, 4.59, 11.99], [0.05, 1.12, 0.16], [11.61, 7.81, 13.58], [11.45, 7.64, 4.94], [5.35, 8.18, 4.63], [8.49, 8.29, 2.05], [0.45, 6.8, 10.74], [9.74, 11.69, 14.46], [0.86, 11.52, 10.93], [9.5, 12.12, 11.7], [6.67, 3.81, 11.78], [13.32, 2.59, 8.38], [12.64, 9.5, 11.19], [7.86, 2.42, 8.51], [8.45, 9.82, 10.63], [2.84, 5.54, 9.91], [12.07, 13.46, 9.1], [10.82, 4.11, 2.82], [10.73, 8.38, 9.65], [11.64, 1.44, 6.26], [4.6, 6.16, 0.49], [2.56, 9.14, 9.65], [9.92, 5.74, 7.1], [9.41, 11.64, 7.9], [7.74, 2.16, 0.49], [5.9, 4.77, 5.49], [12.59, 5.06, 4.73], [9.64, 4.55, 14.0], [13.76, 6.07, 14.27], [0.44, 6.25, 6.79], [4.52, 8.47, 2.0], [11.38, 8.01, 2.2], [0.19, 10.67, 3.41], [0.5, 13.7, 1.83], [4.44, 9.04, 13.41], [11.72, 2.68, 14.07], [2.19, 2.91, 10.19], [12.97, 13.39, 6.13], [12.72, 13.96, 3.0], [13.96, 0.27, 10.52]]}}, "density": {"method": "The volume that VASP's r²SCAN+rVV10 gave after the learned potential's quench.", "known_error": "It was about 4% under the measured density in 32 chalcogenide glasses and films.", "g_per_cm3": 4.12}, "thermal_conductivity": {"method": "Calculated by the harmonic theory of Allen and Feldman, in r²SCAN+rVV10 without spin, by our plane-wave PAW DFT code. That relaxed the cell's atoms again at its volume, to 0.003 eV/Å, and found its force constants by perturbation theory, at 300 eV and Γ. They were interpolated to 4×4×4 wavevectors, with the long-ranged forces of the Born charges. A mode's diffusivity sums its couplings to the others by the heat flux, and we gave that sum's delta function a Gaussian's standard deviation of 0.43 meV, which is four spacings of the lower half of the modes. The modes have Bose–Einstein statistics, and the structure is frozen at every temperature. Anharmonicity, the long free paths of sound waves, any electrons' heat and a film's interfaces are left out.", "known_error": "It usually reads low, and it failed its check on changes. For about 35 chalcogenide glasses and films at room temperature, it gave a median of about 0.75 of the measured value, and 0.6 to 1.15 for eight in ten. Most bulk selenides read about 0.7, as did Ge₂Sb₂Te₅, the best-measured film, while one laboratory's films and two Te-rich glasses mostly read high. It followed the changes among bulk Ge–Ga–Se glasses, but among like tellurides it did worse than assuming none. Other temperatures are unchecked, and many such glasses soften or crystallise below 600 K.", "at_300_k_w_per_m_k": 0.16, "along_x_y_and_z_at_300_k_w_per_m_k": [0.112, 0.151, 0.217], "by_temperature_w_per_m_k": {"100 K": 0.136, "150 K": 0.147, "200 K": 0.153, "250 K": 0.158, "300 K": 0.16, "400 K": 0.163, "500 K": 0.165, "600 K": 0.166}}, "dielectric_response": {"method": "Perturbation theory in r²SCAN+rVV10 by our DFT code, on one shifted k-point, with the ions' part from the harmonic modes at Γ. One soft mode can dominate that part in a cell.", "known_error": "These weren't checked against measurements, and defect levels in a quenched cell's gap can inflate them. In 99 chalcogenide cells the electronic constant was a median 6% above that of a method in VASP, and the static one 9%. In this cell, the program warned that the k-points may be too few for this response.", "electronic_dielectric_constant": 10.6, "static_dielectric_constant": 20.6, "mean_born_charges_e": {"S": -1.53, "Si": 2.83, "Te": 0.66}}, "run_times": ["r²SCAN+rVV10 relaxation, perturbation theory with a field and Allen–Feldman sums in our DFT code (100 atoms): 982 s on 16 vCPUs (AMD EPYC)."]}